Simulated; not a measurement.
{"formula": "CH6CaCl3N3", "space_group": "Pnma", "property": "relaxed structure and formation energy", "method": {"name": "r²SCAN+rVV10", "program": "dft", "known_error": "On molecular and organic crystals with hydrogen in our tests, none with a Hubbard U, it put 14 formation energies 0.1 eV per atom below their measured enthalpies, and made volumes 5% too small, on average. Its competing phases and elements may have used any of our builds. Put on one zero, their energies agreed within 0.13 meV per atom in nine of ten, but about one magnetic run in fifty ended in another state."}, "notes": ["A learned potential took the relaxation's first steps, and DFT finished it. No distortion of lower symmetry was looked for, except any that an order of spins or orbitals brings, so the crystal may be unstable against one.", "The hull is built from a list of measured and predicted phases of these elements, in the same method. Most of those were relaxed by a learned potential and then loosely by DFT, which in a few left the potential's cell as it was.", "The formation energy leaves out zero-point energy, which matters with so much hydrogen, and in our tests those of compounds rich in N–H bonds lay 0.06 to 0.19 eV per atom below their measured enthalpies.", "The groups are judged by their atoms' distances, and leave out bonds to metals.", "A label such as N1 counts that element's sites, in the structure's order.", "The formation energy is relative to fcc Ca, graphite, N₂ molecules, H₂ molecules and Cl₂ molecules.", "Our list of phases has no other structure of this formula, so none was compared.", "The gap in r²SCAN+rVV10 is typically 20 to 30% too narrow, by our tests."], "caution": "Some of these results are doubtful; see the notes after them.", "structure": {"cell": {"a": 6.971, "b": 8.742, "c": 14.577}, "sites": [["Ca", "4c", 0.0143, 0.25, 0.2406], ["C", "4c", 0.1852, 0.25, 0.5901], ["N", "4c", 0.1761, 0.25, 0.6812], ["N", "8d", 0.1884, 0.1183, 0.5445], ["H", "8d", 0.1876, 0.1513, 0.7171], ["H", "8d", 0.1902, 0.0166, 0.5775], ["H", "8d", 0.1988, 0.1154, 0.4753], ["Cl", "4c", 0.2837, 0.25, 0.107], ["Cl", "8d", 0.2457, 0.543, 0.822]], "relaxed_in": "r²SCAN+rVV10", "before_relaxation": {"source": "a calculated one from the Alexandria database", "space_group": "Pnma", "cell": {"a": 7.194, "b": 8.7, "c": 15.067}, "sites": [["Ca", "4c", 0.0099, 0.25, 0.2492], ["C", "4c", 0.2422, 0.25, 0.5832], ["N", "4c", 0.2359, 0.25, 0.672], ["N", "8d", 0.2452, 0.1168, 0.5388], ["H", "8d", 0.2363, 0.1503, 0.7076], ["H", "8d", 0.2426, 0.0135, 0.5709], ["H", "8d", 0.2494, 0.1132, 0.4712], ["Cl", "4c", 0.2614, 0.25, 0.1115], ["Cl", "8d", 0.2408, 0.5423, 0.8192]]}}, "values": {"formation_energy_eV_per_atom": -0.966, "energy_above_hull_meV_per_atom": 27, "cohesive_energy_eV_per_atom": 3.98, "band_gap_eV": 5.47, "gap_is_direct": true, "least_direct_gap_eV": 5.47, "density_g_per_cm3": 1.54, "volume_Å3_per_atom": 15.86, "magnetic_order": "none", "covalent_groups_of_non_metals_per_formula_unit": {"CH6N3": 1}, "dimensions_of_bonding": 1, "is_polar": false, "nearest_neighbours_Å": {"N–H": 1.01, "C–N": 1.33, "H–Cl": 2.32, "Ca–Cl": 2.7}, "neighbours": {"Ca": "6 Cl at 2.70 to 2.74 Å [CaCl₆ octahedron, angles 83 to 103°]", "C": "3 N at 1.33 Å", "N1 and N2": "2 H at 1.01 Å (117° apart) and 1 C at 1.33 Å", "H1, H2 and H3": "1 N at 1.01 Å, facing 1 Cl at 2.32 to 2.38 Å (N–H···Cl 162 to 168°)", "Cl1 and Cl2": "2 H at 2.32 to 2.38 Å (bonded to other atoms) and 2 Ca at 2.70 to 2.74 Å (Ca–Cl–Ca 80°)"}, "shortest_distances_of_other_pairs_Å": {"Ca–Ca": 3.5}, "lowest_mixture_of_other_formulas": [{"formula": "NH4CaCl3", "space_group": "Pmc2_1", "share_of_atoms": 0.429, "formation_energy_eV_per_atom": -1.408, "structure_is_from": "Alexandria"}, {"formula": "Ca(NH3)2Cl2", "space_group": "Imma", "share_of_atoms": 0.262, "formation_energy_eV_per_atom": -1.083, "structure_is_by_analogy": true}, {"formula": "NH4Cl", "space_group": "P-43m", "share_of_atoms": 0.143, "formation_energy_eV_per_atom": -0.706, "structure_is_from": "the Materials Project"}, {"formula": "N2", "space_group": "P4_2/mnm", "share_of_atoms": 0.095, "formation_energy_eV_per_atom": -0.047, "structure_is_from": "the Materials Project"}, {"formula": "C", "share_of_atoms": 0.071}], "energy_above_that_mixture_meV_per_atom": 27}, "notes_on_the_results": {"notes": ["The crystal's relaxation moved far from the starting structure.", "Through its 6 Cl, Ca shares faces with 2 Ca. Through its 3 N, C shares no corner.", "The strongest bonds, judged by their lengths, form chains and separate CH₆N₃ groups, and the shortest contact between those is H–Cl at 2.32 Å. Between atoms other than H it is N–Cl at 3.32 Å.", "No moments survive from a start with parallel spins.", "The band gap is direct, at Γ."]}, "run_times": {"relaxation_and_ground_state": ["The learned potential PET-MAD, first guess at the structure, which DFT may not use (56 atoms): 21 s on 4 vCPUs (AMD EPYC).", "r²SCAN+rVV10 single point (56 atoms, 12 k-points, spin-polarised): 22 s on 16 vCPUs (Intel Xeon).", "r²SCAN+rVV10 relaxation, 2 runs (56 atoms): 22 s (48 k-points, 2 steps) and 60 s (12 k-points, 12 steps) on 16 vCPUs (Intel Xeon).", "r²SCAN+rVV10 single point with band energies, 2 runs (56 atoms, 12 k-points): 12 s (bands at 5 k-points) and 44 s (bands at 50 k-points) on 16 vCPUs (Intel Xeon).", "Together these used 44 vCPU-minutes."]}}